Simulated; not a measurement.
{"conductor": "Al3Sc (L12)", "grain_boundary": "asymmetric 35.4° boundary (1 -4 1)/(-11 -4 5) (Σ27)", "guest": "Sc in place of Al", "series": ["Sc in place of Al at the asymmetric 35.4° boundary (1 -4 1)/(-11 -4 5) (Σ27) of Al3Sc (L12)", "3.76 guests per nm² at the asymmetric 35.4° boundary (1 -4 1)/(-11 -4 5) (Σ27) of Al3Sc (L12)"], "method_of_the_energies": "Plane-wave PAW DFT in our DFT code, at 0 K, without vibrations or spin–orbit coupling. The periodic cell has 388 atoms, and two boundaries about 16 Å apart, which an inversion makes alike. r²SCAN relaxed its atoms (to 0.015 eV/Å, on a coarser mesh, and without the program's test for saddles) and its third vector. The energies are single points on a mesh of 10 k-points in the whole zone, in a single layer along the normal, with a Gaussian smearing of 0.15 eV extrapolated to none, and with the search for lower electronic states on. Those in PBEsol and RPBE are on r²SCAN's structures, scaled evenly to each method's own bulk volume. The plane waves fade out smoothly around 450 eV in r²SCAN, 450 eV in PBEsol and 450 eV in RPBE. The segregation energy is the mean cost of moving a guest to the boundary from the perfect crystal, so a negative one favours the boundary. In the perfect crystal the guest is the same antisite, which needn't be the way in which the crystal takes up that excess. That cell is fixed, and has 144 sites and 56 k-points. Any of the host's formula units that are gained or lost count at the bulk's energy. The clean boundary has the same cutoffs and k-points.", "method_of_the_resistance": "Landauer transmission at zero bias between two semi-infinite perfect crystals, from plane-wave PAW DFT in our DFT code, in r²SCAN, PBEsol and LAK (the meta-GGA of Lebeda, Aschebrock and Kümmel), all on one structure. The junction's potential comes from a slab of 570 atoms, with about 15 Å or more of each crystal, k-points that span 38 Å or more, a Gaussian smearing of 0.1 eV and no search for lower electronic states. Each crystal's potential comes from a bulk run of its own. The plane waves fade out smoothly around 330 eV in r²SCAN, 300 eV in PBEsol and 570 eV in LAK. The conductance per area, G, is averaged over the electrons' energies at 300 K, with the atoms at rest, and is summed over 26 inequivalent k-points in r²SCAN, on a fixed mesh of 8×6. With G₁ and G₂ the perfect crystals' ballistic conductances, the specific resistance is 1/G − (1/G₁ + 1/G₂)/2, a formula that takes the arriving electrons' directions to be randomised. 1 fΩ m² is 10⁻¹⁵ Ω m². The junction is one boundary of the periodic cell, cut midway to the next on each side, and not relaxed again. The program's second, refined self-consistent run was left out.", "structure_found_by": "The clean boundary is the lowest that r²SCAN relaxed after a search on learned potentials. Each of its repeats was given 8 guests. 4 independent searches, and one more from their best, made 8,579 trials on the learned NEP89 and PET-MAD-XS, many with annealing, that varied the guests' places and the host's atoms. The learned PET-MAD ranked the best, and another learned potential annealed the lowest again. r²SCAN relaxed 18 candidates, and this is the lowest that ended soundly, as the relaxation's mesh ranked them. No larger repeat was tried, and the search kept the boundary to a layer about 10 Å thick. The host could rebuild, so the added resistance includes any change of the host's own form, and the segregation energy any gain that the clean boundary's search had missed. A guest here is one more Sc atom and one Al atom fewer, on no fixed site.", "tests": "For three lone O and C atoms at such boundaries in Ru and Cu, finer meshes at the boundary changed the segregation energy by at most 0.025 eV (2.5%). A finer sum over k-points, with 15 Å of each crystal in place of 11, changed the added resistance by at most 3% of itself. Thicker grains weren't tested with a guest. Without one, grains about 1.7 times as thick changed the resistance by 7% in MoSi2, by 4% in Cu and by under 2% in seven other conductors. On 15 ordered grain boundaries in 11 conductors, 25 Å of each crystal in the slab changed the resistance by at most 0.5%. As a second code, SIESTA with TBtrans repeated 21 of our smaller general boundaries and faults in PBEsol, on the same structures and by the same formula. Of those, 9 had guests, and all were drawn at random. Our DFT code's whole resistance differed from SIESTA's by a median 0.9%, and by at most 19%.", "lab_check": "We found no usable measurement of what a known amount of an impurity adds to a boundary's resistance. On elemental metals' clean boundaries this method missed its lab check, as in earlier studies, since real polycrystals resisted up to several times as much. These energies haven't been compared with measurements.", "geometry": {"chosen": "At random, from the boundaries with unlike planes on the two sides that fit a small periodic cell, are turned by over 15° and lie over 10° from a symmetric one, leaving out those near Σ3 to Σ11. It stands for a general boundary, but isn't a draw from a real film's.", "lower grain": {"plane": "(1 -4 1)", "along_x": "[-1 -1 -3]"}, "upper grain": {"plane": "(-11 -4 5)", "along_x": "[-1 -1 -3]"}, "disorientation_deg": 35.4, "that_smallest_equivalent_rotation's_axis_from_the_boundary's_normal_deg": 18, "sigma": 27, "largest_strain_of_either_grain_in_the_plane_percent": 0.0, "r²SCAN_lattice_constants_A": [4.087, 4.087, 4.087]}, "doubts": ["The added resistance includes any change of the host's own form, which wasn't told apart from the guests' effect."], "guests_per_nm2": 3.76, "Sc_atoms_beyond_the_formula's_per_nm2": 5.0, "segregation_energy_eV": {"r²SCAN": -1.3, "PBEsol": -1.15, "RPBE": -1.1}, "resistance": {"r²SCAN": {"specific_resistance_fOhm_m2": 2.08, "conductance_per_fOhm_m2": 0.261, "perfect_crystal's_ballistic_conductance_per_fOhm_m2": {"lower grain": 0.577, "upper grain": 0.565}, "percent_of_channels_reflected": {"lower grain": 54.8, "upper grain": 53.8}, "percent_that_must_reflect_for_want_of_a_channel_at_the_same_wavevector_of_this_cell": {"lower grain": 6.0, "upper grain": 4.0}, "change_in_the_resistance_on_every_other_k_point_percent": 2.9}, "PBEsol": {"specific_resistance_fOhm_m2": 2.08, "conductance_per_fOhm_m2": 0.2618, "perfect_crystal's_ballistic_conductance_per_fOhm_m2": {"lower grain": 0.579, "upper grain": 0.568}, "percent_of_channels_reflected": {"lower grain": 54.8, "upper grain": 53.9}, "percent_that_must_reflect_for_want_of_a_channel_at_the_same_wavevector_of_this_cell": {"lower grain": 6.0, "upper grain": 4.0}, "change_in_the_resistance_on_every_other_k_point_percent": 3.0}, "LAK": {"specific_resistance_fOhm_m2": 2.08, "conductance_per_fOhm_m2": 0.2607, "perfect_crystal's_ballistic_conductance_per_fOhm_m2": {"lower grain": 0.576, "upper grain": 0.563}, "percent_of_channels_reflected": {"lower grain": 54.8, "upper grain": 53.7}, "percent_that_must_reflect_for_want_of_a_channel_at_the_same_wavevector_of_this_cell": {"lower grain": 6.0, "upper grain": 4.0}, "change_in_the_resistance_on_every_other_k_point_percent": 2.7}}, "its_range_across_methods_as_percent_of_their_mean": 0.1, "resistivity_that_one_such_boundary_across_a_line_every_10_nm_would_add_uOhm_cm": {"r²SCAN": 20.8, "PBEsol": 20.8, "LAK": 20.8}, "the_clean_boundary": {"r²SCAN_energy_J_m2": 1.17, "specific_resistance_fOhm_m2": {"r²SCAN": 1.77, "PBEsol": 1.74, "LAK": 1.78}}, "added_resistance": {"fOhm_m2": {"r²SCAN": 0.31, "PBEsol": 0.33, "LAK": 0.3}, "as_percent_of_the_clean": {"r²SCAN": 17.7, "PBEsol": 19.1, "LAK": 16.6}, "agreement": "Every method has the resistance rise.", "fOhm_m2_on_every_other_k_point": {"r²SCAN": 0.37, "PBEsol": 0.4, "LAK": 0.36}}, "the_boundary": {"about": "In r²SCAN, against the perfect crystal with as many atoms, so that the excess volume and the changes in pairs include the change of composition. An atom is disturbed if its dozen or so nearest neighbours lie, as a root mean square, over 0.29 Å from their places on either side, where one of the wrong element counts as missing. A guest's neighbours reach to 1.25 times its shortest bond to another element, allowing for the atoms' sizes.", "the_guest_in_the_bulk": {"sort": "in an atom's place", "neighbours_A": [["Al", 2.91], ["Al", 2.91], ["Al", 2.91], ["Al", 2.91], ["Al", 2.91], ["Al", 2.91], ["Al", 2.91], ["Al", 2.91], ["Sc", 2.97], ["Sc", 2.97], ["Sc", 2.97], ["Sc", 2.97]], "Voronoi_volume_A3": 17.8}, "with_the_guests": {"repeat's_area_A2": 212.6, "excess_volume_A3_per_A2": 0.76, "disturbed_atoms_per_nm2": 39.0, "thickness_of_their_layer_A": 8.5, "change_in_pairs_within_3.49_A_per_nm2": {"Al–Al": -39.0, "Al–Sc": 4.2, "Sc–Sc": 11.8}, "shortest_distances_A": {"Al–Al": {"here": 2.47, "in_the_bulk": 2.89}, "Al–Sc": {"here": 2.73, "in_the_bulk": 2.89}, "Sc–Sc": {"here": 2.96, "in_the_bulk": 4.09}}, "roomiest_hole's_distance_to_its_atoms_A": {"here": 2.39, "in_the_bulk": 2.04}}, "clean": {"repeat's_area_A2": 212.6, "excess_volume_A3_per_A2": 0.44, "disturbed_atoms_per_nm2": 32.5, "thickness_of_their_layer_A": 7.0, "change_in_pairs_within_3.49_A_per_nm2": {"Al–Al": -8.9, "Al–Sc": -9.4, "Sc–Sc": 3.3}, "shortest_distances_A": {"Al–Al": {"here": 2.54, "in_the_bulk": 2.89}, "Al–Sc": {"here": 2.73, "in_the_bulk": 2.89}, "Sc–Sc": {"here": 3.22, "in_the_bulk": 4.09}}, "roomiest_hole's_distance_to_its_atoms_A": {"here": 2.42, "in_the_bulk": 2.04}}}, "structure": {"repeat_in_the_plane_A": [[13.5538, 0.0, 0.0], [-6.1608, 15.6828, 0.0]], "lower_crystal": {"fills_the_heights_below_A": -0.241, "vectors_A": [[2.4643, 5.2276, 0.0], [-11.0895, 5.2276, 0.0], [-3.6965, -1.4521, 0.9632]], "atoms_A": [["Sc", 10.473, 1.452, -0.963], ["Al", 8.009, 1.016, -2.408], ["Al", 8.009, 2.614, 0.0], ["Al", 9.241, 3.63, -2.408]]}, "atoms_between_A": [["Sc", 9.245, 5.227, -0.021], ["Al", -0.62, 13.079, -0.004], ["Al", -3.08, 7.841, 0.0], ["Sc", 6.777, 0.0, 0.0], ["Al", 8.013, 2.604, 0.004], ["Sc", -1.852, 10.456, 0.021], ["Al", 1.839, 7.123, 0.487], ["Al", 0.609, 4.502, 0.494], ["Al", 3.073, 9.738, 0.495], ["Al", -0.623, 1.89, 0.498], ["Al", 5.54, 14.966, 0.499], ["Al", 4.317, 12.355, 0.502], ["Sc", 5.531, 3.747, 0.926], ["Al", 4.321, 1.15, 0.947], ["Al", -4.313, 11.609, 0.949], ["Sc", 8.01, 9.009, 0.965], ["Sc", -3.073, 14.226, 0.967], ["Al", 6.793, 6.375, 0.974], ["Al", -0.619, 8.278, 1.451], ["Al", 0.621, 10.904, 1.463], ["Al", -1.851, 5.645, 1.483], ["Al", 10.469, 3.052, 1.485], ["Al", 9.231, 0.452, 1.493], ["Al", 1.852, 13.534, 1.507], ["Sc", 4.32, 7.545, 1.881], ["Sc", 1.856, 2.311, 1.895], ["Al", 5.542, 10.177, 1.896], ["Al", 3.078, 4.929, 1.897], ["Sc", 6.786, 12.771, 1.917], ["Al", -5.534, 15.385, 1.929], ["Al", 8.018, 4.145, 2.379], ["Al", 9.29, 6.836, 2.395], ["Al", -1.827, 12.05, 2.407], ["Al", -0.588, 14.669, 2.437], ["Al", 6.782, 1.598, 2.447], ["Al", -3.093, 9.437, 2.455], ["Sc", 3.071, 11.341, 2.883], ["Sc", 0.64, 6.136, 2.896], ["Sc", 11.727, 0.836, 2.898], ["Al", 1.881, 8.73, 2.92], ["Al", -0.605, 3.494, 2.937], ["Al", 4.316, 13.918, 2.96], ["Al", 5.506, 5.324, 3.323], ["Al", -4.317, 13.184, 3.341], ["Al", 4.316, 2.717, 3.388], ["Al", 3.101, 0.167, 3.4], ["Al", 6.743, 8.054, 3.427], ["Al", 7.97, 10.548, 3.447], ["Sc", -0.593, 9.881, 3.831], ["Al", 9.228, 2.039, 3.838], ["Al", -1.815, 7.28, 3.886], ["Al", 0.614, 12.469, 3.982], ["Sc", 1.866, 15.143, 4.008], ["Sc", 10.442, 4.654, 4.008], ["Al", 3.129, 6.554, 4.285], ["Al", 1.899, 3.949, 4.285], ["Al", 4.408, 9.191, 4.302], ["Al", 0.677, 1.299, 4.349], ["Al", 6.76, 14.34, 4.364], ["Al", 5.537, 11.706, 4.409], ["Al", 7.888, 5.858, 4.454], ["Sc", -1.9, 13.634, 4.772], ["Al", 5.532, 0.597, 4.783], ["Al", -3.081, 10.949, 4.859], ["Sc", 9.225, 8.338, 4.902], ["Sc", 6.805, 3.232, 4.949], ["Al", 11.78, 2.399, 5.229], ["Al", -0.551, 5.163, 5.339], ["Al", 0.661, 7.765, 5.36], ["Al", 4.38, 15.405, 5.377], ["Al", 1.904, 10.323, 5.384], ["Al", 3.117, 12.841, 5.404], ["Al", 4.22, 4.322, 5.587], ["Al", -4.33, 14.812, 5.644], ["Sc", 8.075, 12.194, 5.727], ["Sc", 5.603, 6.776, 5.793], ["Sc", 3.18, 1.668, 5.999], ["Al", 0.542, 13.957, 6.263], ["Al", -1.695, 8.805, 6.301], ["Sc", 6.651, 9.552, 6.323], ["Al", 10.811, 6.408, 6.405], ["Al", 0.661, 3.074, 6.447], ["Al", 3.341, 8.309, 6.49], ["Al", 8.781, 4.755, 6.559], ["Al", 5.516, 13.213, 6.776], ["Sc", 9.271, 1.934, 6.803], ["Sc", 2.021, 5.749, 6.803], ["Sc", 13.058, 0.28, 6.836], ["Sc", -1.024, 11.505, 6.847], ["Sc", 6.311, 0.789, 7.559], ["Sc", 11.641, 3.839, 7.574], ["Al", -2.035, 14.651, 7.58], ["Al", 1.646, 11.876, 7.583], ["Al", 7.995, 7.217, 7.685], ["Sc", 2.959, 14.564, 7.842], ["Sc", 9.526, 10.031, 7.955], ["Al", 5.019, 5.022, 7.969], ["Sc", 1.165, 8.99, 7.986], ["Sc", 4.146, 10.701, 8.151], ["Sc", -4.578, 13.543, 8.197], ["Al", 2.74, 3.581, 8.353], ["Al", 6.92, 11.61, 8.406], ["Sc", -1.099, 7.139, 8.676], ["Al", 11.169, 0.98, 8.766], ["Al", 0.279, 2.346, 8.781], ["Al", 0.207, 13.735, 8.901], ["Al", 10.043, 5.75, 8.97], ["Sc", 7.603, 4.232, 9.038], ["Sc", 4.09, 7.57, 9.063], ["Al", -2.242, 12.259, 9.213], ["Al", 6.565, 9.102, 9.283], ["Al", 5.197, 2.681, 9.325], ["Sc", 2.782, 1.049, 9.41], ["Al", 1.476, 6.112, 9.663], ["Al", -5.905, 15.466, 9.706], ["Sc", 5.353, 13.862, 9.709], ["Al", 7.929, 1.438, 9.839], ["Al", 2.823, 12.486, 9.958], ["Al", 10.131, 3.129, 9.996], ["Al", -0.893, 4.608, 10.025], ["Sc", 0.266, 11.073, 10.067], ["Al", -2.134, 9.441, 10.171], ["Al", 5.288, 0.108, 10.343], ["Sc", 8.97, 7.936, 10.423], ["Al", 6.442, 6.441, 10.492], ["Al", -3.391, 14.258, 10.643], ["Sc", 3.977, 4.89, 10.694], ["Al", 7.758, 12.785, 10.738], ["Al", 2.765, 9.739, 10.756], ["Al", 5.252, 11.244, 10.81], ["Al", 1.533, 3.418, 10.919], ["Al", 0.309, 8.303, 11.012], ["Al", 10.154, 0.373, 11.167], ["Sc", 12.572, 1.954, 11.171], ["Sc", 1.536, 14.619, 11.351], ["Al", -2.162, 6.796, 11.353], ["Al", 8.868, 5.264, 11.489], ["Al", -0.937, 13.157, 11.549], ["Al", 6.448, 3.76, 11.638], ["Sc", -3.39, 11.6, 11.701], ["Al", 7.699, 10.126, 11.734], ["Al", 3.971, 2.258, 11.832], ["Sc", 5.242, 8.617, 11.924], ["Al", 2.761, 7.151, 11.971], ["Al", 1.532, 0.782, 12.037], ["Al", 6.465, 14.937, 12.17], ["Al", 4.014, 13.47, 12.304], ["Sc", 0.304, 5.644, 12.339], ["Al", 1.546, 11.956, 12.443], ["Al", 11.358, 4.141, 12.484], ["Sc", 8.905, 2.589, 12.576], ["Al", -0.934, 10.445, 12.604], ["Al", 6.463, 1.117, 12.757], ["Al", -3.403, 8.956, 12.79], ["Al", 7.671, 7.445, 12.935], ["Sc", -2.153, 15.315, 12.975], ["Al", 5.227, 5.96, 13.076], ["Al", -4.621, 13.79, 13.152], ["Sc", 6.456, 12.277, 13.259], ["Al", 2.765, 4.475, 13.276], ["Al", 3.986, 10.779, 13.376], ["Al", 0.296, 2.965, 13.482], ["Sc", 1.531, 9.289, 13.53], ["Al", 11.351, 1.447, 13.627], ["Al", -0.938, 7.804, 13.743], ["Al", 2.741, 15.631, 13.756], ["Sc", 10.134, 6.297, 13.911], ["Al", 0.304, 14.138, 13.926], ["Al", 7.678, 4.786, 14.072], ["Al", -2.155, 12.635, 14.089], ["Al", 8.921, 11.128, 14.241], ["Sc", 5.221, 3.296, 14.241], ["Al", 6.459, 9.62, 14.371], ["Al", 2.764, 1.797, 14.424], ["Al", 3.99, 8.129, 14.514], ["Sc", 0.291, 0.293, 14.579], ["Al", 1.533, 6.649, 14.702], ["Al", 5.219, 14.46, 14.725], ["Sc", 2.76, 12.959, 14.866], ["Al", -0.945, 5.144, 14.895], ["Al", 0.306, 11.458, 15.037], ["Al", 10.132, 3.632, 15.042], ["Sc", -2.164, 9.967, 15.191], ["Al", 7.682, 2.137, 15.198], ["Al", 8.916, 8.459, 15.362], ["Al", 5.237, 0.637, 15.367], ["Al", -3.397, 14.809, 15.529], ["Sc", 6.449, 6.965, 15.532], ["Al", 7.681, 13.301, 15.68], ["Al", 3.998, 5.471, 15.693], ["Al", 5.216, 11.789, 15.829], ["Sc", 1.532, 3.981, 15.854], ["Al", 2.761, 10.299, 15.985], ["Al", -0.942, 2.472, 16.019], ["Al", 0.302, 8.808, 16.155], ["Sc", 10.143, 0.965, 16.166], ["Al", 1.526, 15.147, 16.327], ["Al", -2.17, 7.305, 16.327]], "upper_crystal": {"fills_the_heights_above_A": 16.407, "vectors_A": [[-13.5538, 0.0, 0.0], [6.1608, -15.6828, 0.0], [-4.9287, -3.001, 0.3211]], "atoms_A": [["Sc", 10.152, 0.964, 16.166], ["Al", 7.687, -0.536, 16.327], ["Al", 7.687, 2.126, 15.203], ["Al", 8.919, -0.052, 13.758]]}}, "run_times": ["search for the boundary's low forms, on the learned potentials NEP89, PET-MAD-XS and PET-MAD, 5 runs: 9,215 to 9,312 s each on 32 vCPUs (AMD EPYC, Intel Xeon).", "anneals by molecular dynamics, and relaxations with a learned potential, and not DFT, 3 runs (372 to 388 atoms): 581 to 1,101 s each on one shared H100.", "r²SCAN relaxation of a form of the boundary, in our DFT code, 11 runs (388 atoms): 151 to 481 s each on 32 vCPUs (AMD EPYC, AMD EPYC 9755, Intel Xeon).", "r²SCAN relaxation of a form of the boundary, in our DFT code, 7 runs (372 to 380 atoms): 451 to 773 s each on 16 vCPUs (AMD EPYC 9755, Intel Xeon 6975P-C).", "r²SCAN relaxation of the guest in the perfect crystal, in our DFT code (144 atoms): 11 s on one H100.", "r²SCAN single point of the perfect supercell, in our DFT code, 2 runs (144 atoms): 7 to 33 s each on one H100.", "r²SCAN single point of the guest in the perfect crystal, in our DFT code (144 atoms): 72 s on one H100.", "PBEsol relaxation of the bulk, in our DFT code (4 atoms): 6 s on 16 vCPUs (AMD EPYC).", "PBEsol single point of the guest in the perfect crystal, in our DFT code (144 atoms): 32 s on one H100.", "PBEsol single point of the perfect supercell, in our DFT code (144 atoms): 20 s on one H100.", "RPBE relaxation of the bulk, in our DFT code (4 atoms): 6 s on 16 vCPUs (AMD EPYC).", "RPBE single point of the guest in the perfect crystal, in our DFT code (144 atoms): 31 s on one H100.", "RPBE single point of the perfect supercell, in our DFT code (144 atoms): 21 s on one H100.", "r²SCAN single point of the bicrystal with its guests, in our DFT code (388 atoms): 6,951 s on 32 vCPUs (Intel Xeon).", "r²SCAN single points of the grains' perfect crystals, in our DFT code (4 atoms): 12 s on one H200.", "PBEsol single point of the bicrystal with its guests, in our DFT code (388 atoms): 720 s on 32 vCPUs (Intel Xeon).", "PBEsol single points of the grains' perfect crystals, in our DFT code (4 atoms): 10 s on one H200.", "RPBE single point of the bicrystal with its guests, in our DFT code (388 atoms): 1,226 s on 32 vCPUs (AMD EPYC 9755).", "RPBE single points of the grains' perfect crystals, in our DFT code (4 atoms): 11 s on one H200.", "r²SCAN single point of the bicrystal, in our DFT code (388 atoms): 55 s on one H100.", "PBEsol single point of the bicrystal, in our DFT code (388 atoms): 31 s on one H100.", "RPBE single point of the bicrystal, in our DFT code (388 atoms): 32 s on one H200.", "r²SCAN transmission in our DFT code, 2 runs (570 atoms): 378 to 379 s each on one H100.", "PBEsol transmission in our DFT code, 2 runs (570 atoms): 238 to 289 s each on one H100.", "LAK transmission in our DFT code, 2 runs (570 atoms): 1,071 to 1,081 s each on one H100."]}